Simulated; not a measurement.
{"formula": "K2SrV4O12", "space_group": "P4/nbm", "property": "refractive index and optical absorption", "method": {"name": "r²SCAN by independent particles, moved to HSE06's gap, without excitons, local fields, phonons or spin–orbit coupling", "program": "dft", "known_error": "In our tests on 54 crystals with direct gaps over 1.2 eV, it missed the refractive index measured below the gap by 3% on average, while Abbe numbers were about a quarter too high, and absorption near the edge was often only half the measured."}, "notes": ["The onsets share the error of HSE06's gap. In our tests on 35 oxides of early transition metals to which it gave over 4 eV, HSE06's gap was always wider than the measured one, mostly an edge of absorption, by 1.0 eV on average.", "The remaining notes are on the crystal's structure and ground state.", "In a chromate or an alkali metal's vanadate, the gap in r²SCAN can be too wide, as four were by 15 to 23% in our tests."], "structure": {"origin_choice": 2, "cell": {"a": 10.898, "c": 5.343}, "sites": [["K", "4e", 0, 0, 0], ["Sr", "2a", 0.25, 0.25, 0], ["V", "8l", 0.5301, 0.25, 0.5], ["O", "8m", 0.1259, 0.8741, 0.3958], ["O", "16n", 0.0552, 0.2046, 0.2641]], "relaxed_in": "r²SCAN", "starting_structure": "a measured one from the Crystallography Open Database"}, "values": {"refractive_index_at_long_wavelengths": 1.86, "electronic_permittivity": 3.44, "refractive_index_at_589_nm": 1.91, "refractive_index_at_589_nm_by_polarisation": {"across c": 1.88, "along c": 1.95}, "birefringence_at_long_wavelengths": 0.073, "birefringence_at_589_nm": 0.072, "abbe_number": 24, "onset_of_direct_absorption_at_1_per_μm_eV": 4.7, "onset_above_band_gap_eV": 0.1, "onset_of_direct_absorption_at_10_per_μm_eV": 4.77, "direct_absorption_at_589_nm_per_μm": 0, "efficiency_of_an_ideal_solar_cell_0.5_μm_thick_by_direct_absorption_percent": 0.0}, "ground_state": {"method": "r²SCAN", "program": "dft", "energy_above_hull_meV_per_atom": 0, "magnetic_order": "none"}, "notes_on_the_results": {"notes": ["Every transition is moved up by 1.20 eV, which makes the least direct gap 4.60 eV, as in HSE06. That is also its band gap.", "The transition across r²SCAN's least direct gap, at Γ, is forbidden or nearly so: its Kane energy 2|p|²/m is under 0.01 eV. The first transition at that point whose mean Kane energy is 1 eV or more lies 0.82 eV higher.", "The polarisations' onsets lie close together: their spread, from where one reaches 1 per μm to where all do, is 0.01 eV.", "Up to 12 eV, the mean ε₂, smoothed by 0.1 eV, has 5 peaks, of which the lowest in energy and the most prominent are 4.3 at 5.5 eV, 4.3 at 6.5 eV, 5.8 at 8.8 eV and 3.3 at 10.1 eV."]}, "run_times": {"this_property": ["HSE06 single point with band energies (38 atoms, 8 k-points, bands at 2 k-points): 50 s on 16 vCPUs (AMD EPYC).", "r²SCAN single point with independent-particle optics (38 atoms, 24 k-points, 178 empty bands, k·p interpolation between the k-points): 5.4 min on 16 vCPUs (AMD EPYC).", "r²SCAN single point with independent-particle optics (38 atoms, 24 k-points, 1 k-point for the optics, 114 empty bands): 49 s on 4 vCPUs (AMD EPYC).", "Together these used 1.7 vCPU-hours."]}}